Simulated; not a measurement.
{"step": "MoH2Cp2* → MoHCp2* + H*", "covered_by": "H*, 20 in the cell, or 11.4 a nm²", "abbreviations": {"Cp": "cyclopentadienyl, C5H5"}, "face": "Mo(110)", "about": "Part of a network of reactions for the thermal atomic layer deposition of Mo on itself. The slab was cut from the crystal at rev-vdW-DF2's lattice (a = 3.149 Å), and is 6.7 Å thick, with its lowest 50% of atoms held. In rev-vdW-DF2's tests of this slab with Cl, CO and an adatom, a finer k-mesh than the energies' moved an energy of adsorption by up to 0.03 eV (1.5%), a wider cell (where the site was the same) by 0.02 eV (0.8%), and more held layers by 0.02 eV (0.9%), where the percentages are of those energies' mean size. ", "method": "Plane-wave PAW DFT in our DFT code. rev-vdW-DF2 made the structures and vibrations, from starts that learned potentials proposed, and r²SCAN+rVV10, optB88-vdW and RPBE are single points on those structures. optB88-vdW is close kin to rev-vdW-DF2, so their agreement shows little. RPBE has no dispersion, so it binds large fragments too weakly, to the slab and to each other. A star marks what is adsorbed. Energies are electronic, with no zero-point energy unless they say so. PET-MAD ran with D3 dispersion. The slab is Mo100, with its lowest 50 atoms held, in a cell of 1.75 nm² by 25 Å, with a dipole correction. Its k-mesh is 2×2 shifted for structures and 3×3 for energies, which are extrapolated from a Gaussian smearing of 0.2 eV. Each energy had a search for lower electronic states. rev-vdW-DF2's also tested for a magnet, and the other methods have spin only where it found one. In a bond or a structure the slab's atoms are marked (s) and the layer's (l), and z is from the slab's highest atom under the layer alone. Atoms count as bonded within 1.22 times the sum of their covalent radii plus 0.1 Å, and hollows of different stacking aren't told apart. Wavenumbers are with the slab held still, so by the reduced mass the stretch of a bond to one of its atoms is too low, by up to about half where that atom is much the lighter. The layer is held still too, so the stretch of a heavy atom's bond to one of its light atoms can be several times too low. The layer's copies are spectators, and whatever the equation names is added to them. Every structure has that same count, which stay whole on the slab but are arranged anew, and its energy is taken against the layer alone, as its own search arranged it, which needn't be the lowest way. What is added can squeeze the spectators into the rest of a small cell, which can cost more than on a wide face at this coverage. Only a metal atom that is added, bare or in a complex, may bond to spectators, and not if one of its ligands is their like. Any other bond to one counts as another species, and so as another step. Whether such a layer would form, or last at a process's temperature, isn't tested here. Each reactant and product is at its lowest found, in a cell of its own with the whole layer. But MoH2Cp2* was sought by landing the free molecule, so a lower form may lie behind a barrier. A path may pass through such a form, and the values still count from the given one.", "the_layer_alone_in_rev-vdW-DF2": {"copies_by_their_bonds": {"H to 3 Mo": 20}}, "search": "The learned potential PET-MAD began 18 scans and 40 guesses with the bonds half made, tried tops in 80 further arrangements of the spectators, and refined the lowest. A further search put DFT's top on the clean face among the spectators. Another search began from a low pose of MoH2Cp2* that DFT had relaxed. DFT tried only the lowest few paths, and a lower one may exist. Moves between sites, of the spectators too, are taken to be faster than the step.", "known_errors": ["Against 15 barriers of small molecules on Ru, Rh, Ir and NiAl, derived from measurements (three are those of functionals that match molecular beams, one of them RPBE), the mean absolute error was 0.41 eV (46% of the mean size) in rev-vdW-DF2, 0.50 (55%) in r²SCAN+rVV10, 0.35 (39%) in optB88-vdW and 0.16 (18%) in RPBE. On average rev-vdW-DF2 put the 7 from the gas 0.56 eV (77%) too low, the 5 splittings on the surface 0.29 eV (31%) too low and the 3 recombinations 0.28 eV (22%) too high. In rev-vdW-DF2, 29 differences between them of over 0.2 eV (0.87 on average) were 58% off, and 86% had the right sign. So rev-vdW-DF2 missed our pass mark (0.2 eV and 25%, with differences under 50% off and 85% right in sign). RPBE met it. Trends between faces are barely tested. No measured case had a halogen, a precursor or a large ligand, or was on Mo or a silicide.", "In all 26 whole reactions that were checked against tabulated enthalpies (of metal halides, carbonyls and RuO₄), all four methods put the way from the gaseous precursor to the film too far uphill, by a mean 1.6 to 1.9 eV a molecule (47% to 57% of the mean size). Their spread doesn't show this error, and how it's shared among the steps is unknown.", "That check is of clean faces. Among spectators only two values were checked, water's binding among O on Ru and CO's barrier to burning among O on Rh (with 0.44 of a layer, against the measured 0.5), and the mean absolute error was 0.18 eV (20% of the mean size) in rev-vdW-DF2, 0.33 (37%) in r²SCAN+rVV10, 0.18 (21%) in optB88-vdW and 0.27 (30%) in RPBE. These are too few for a pass.", "A lower arrangement may exist. A fragment that is no step's reactant has seldom had such a start.", "Of 161 random states and tops on covered faces, a search twice as long from another seed found one lower by over 0.1 eV for 29 (18%), by 1.12 eV at most, and only a higher one for 25. It found one for 1 of the 2 that had none.", "In 14 random cases with no spin in the narrower cells, VASP's r²SCAN+rVV10 gave the saddles' heights over their two ends within 0.008 eV of this program's on average (1.0% of their mean size), and 0.04 eV at worst."], "outcome": "The top is a saddle that was converged on DFT's forces, with a negative curvature along its mode. DFT relaxations from its two sides gave the structures before and after it. Those could stop at 0.05 eV/Å, so either may be a shelf and no true minimum.", "top_above_the_reactants_eV": {"covered": {"rev-vdW-DF2": 0.14, "r²SCAN+rVV10": 0.16, "optB88-vdW": 0.13, "RPBE": 0.15, "range": "0.03 eV, 21% of their mean size (0.03 eV without RPBE)"}, "clean": {"rev-vdW-DF2": 0.12, "r²SCAN+rVV10": 0.15, "optB88-vdW": 0.13, "RPBE": 0.16}}, "top_above_the_free_molecule_eV": {"covered": {"rev-vdW-DF2": -3.42, "r²SCAN+rVV10": -3.79, "optB88-vdW": -3.22, "RPBE": -1.08, "range": "2.71 eV, 94% of their mean size (0.57 eV without RPBE)", "signs": "agree"}, "clean": {"rev-vdW-DF2": -4.5, "r²SCAN+rVV10": -4.88, "optB88-vdW": -4.28, "RPBE": -2.19}}, "rise_of_the_top_from_the_clean_face_eV": {"rev-vdW-DF2": 1.07, "r²SCAN+rVV10": 1.09, "optB88-vdW": 1.06, "RPBE": 1.11, "range": "0.05 eV, 5% of their mean size (0.03 eV without RPBE)", "signs": "agree"}, "entrance": "PET-MAD pressed the molecule through the layer onto the slab and lifted it off in several ways, and DFT relaxed only the highest point of the lowest one or two, with the height of its centre held and springs that keep its bonds from stretching far, which can raise it. A point whose layer then moved by over 0.8 Å is passed over, so the easiest way in may be lower. It lay 3.5 Å from the slab, and at -0.57 eV against the free molecule in rev-vdW-DF2. So no clear barrier over the gas was seen, but the potential may hide one further in.", "rates": {"about": "By transition-state theory, at kT/h over the highest in free energy of the top and the two sides, with no tunnelling, diffusion or count of equivalent paths. Where two fragments meet, a constant is per site, and is to be multiplied by both coverages. The adsorbate's atoms vibrate harmonically on a rigid slab, with imaginary modes and those under 50 cm⁻¹ raised to that, which understates the entropy of what is loosely bound. They leave out the layer's own vibrations and the entropy of its arrangements. The products apart have no energy here, so no rise to them is counted.", "°C": [200, 300, 400], "forward": {"rev-vdW-DF2_zero_point_change_to_the_top_eV": -0.05, "rev-vdW-DF2_prefactor_over_the_top_at_300_°C_per_s": "1.0e+13", "log10_rate_constant_per_s": {"rev-vdW-DF2": [12.0, 12.2, 12.4], "r²SCAN+rVV10": [11.8, 12.1, 12.3], "optB88-vdW": [12.1, 12.3, 12.4], "RPBE": [11.9, 12.2, 12.3], "range": [0.3, 0.2, 0.1], "range_without_RPBE": [0.3, 0.2, 0.1]}}, "from_the_gas": {"about": "Of an ideal gas that is trapped at every collision, and then either leaves or takes this step, on 15 sites a nm². It assumes a free way to where the path begins, which may be a ready hole in the layer, so the real chance may be orders of magnitude lower.", "collisions_per_site_and_s_at_10_Pa": [5300.0, 4900.0, 4500.0], "log10_chance_per_collision_if_the_way_in_is_free": {"rev-vdW-DF2": [0.0, 0.0, 0.0], "r²SCAN+rVV10": [0.0, 0.0, 0.0], "optB88-vdW": [0.0, 0.0, 0.0], "RPBE": [0.0, 0.0, 0.0], "range": [0.0, 0.0, 0.0], "range_without_RPBE": [0.0, 0.0, 0.0]}}}, "in_rev-vdW-DF2": {"apart": {"MoH2Cp2*": "Mo to 4 Mo; C to 1 Mo (×2); C to 2 Mo (×3); H to 1 Mo (×2)", "H*": "H to 3 Mo"}, "along_the_path": {"before": {"eV_against_the_top_on_the_structures_mesh": -0.13, "parting_Mo1–H23_Å": 1.86, "bonded": "Mo to 4 Mo; C to 1 Mo (×2); C to 2 Mo (×3); H to 1 Mo (×2)"}, "top": {"eV_against_the_top_on_the_structures_mesh": 0.0, "parting_Mo1–H23_Å": 2.54, "bonded": "Mo to 4 Mo; C to 1 Mo (×3); C to 2 Mo (×2); H to 1 Mo; H to 2 Mo"}, "after": {"eV_against_the_top_on_the_structures_mesh": -0.15, "parting_Mo1–H23_Å": 3.25, "bonded": "Mo to 4 Mo; C to 1 Mo (×3); C to 2 Mo (×2); H to 1 Mo; H to 3 Mo"}}, "at_the_top": {"bonds_to_the_slab_Å": {"Mo1–Mo(s)": [2.65, 2.85, 2.86, 3.37], "C12–Mo(s)": [2.17], "C14–Mo(s)": [2.33, 2.52], "C16–Mo(s)": [2.32, 2.69], "C18–Mo(s)": [2.36], "C20–Mo(s)": [2.34], "H22–Mo(s)": [1.96], "H23–Mo(s)": [1.9, 1.95]}, "own_bonds_Å": {"Mo1–C2": 2.41, "Mo1–C4": 2.34, "C2–C4": 1.43, "Mo1–C6": 2.3, "C4–C6": 1.43, "Mo1–C8": 2.33, "C6–C8": 1.44, "Mo1–C10": 2.37, "C2–C10": 1.42, "C8–C10": 1.43, "Mo1–C12": 2.33, "Mo1–H13": 1.97, "C12–H13": 1.14, "C12–C14": 1.49, "C14–C16": 1.48, "C16–C18": 1.48, "C12–C20": 1.48, "C18–C20": 1.46, "Mo1–H22": 1.76}, "bader_charge_e": -1.21, "bader_charges_e": {"Mo1": 0.9, "C2": -0.12, "C4": -0.13, "C6": -0.15, "C8": -0.14, "C10": -0.11, "C12": -0.34, "C14": -0.26, "C16": -0.23, "C18": -0.22, "C20": -0.2}, "work_function_eV": {"the_layer_alone": 4.84, "with_it": 4.0}, "wavenumbers_cm-1": "344i 52 69 80 108 116 129 152 203 226 250 287 306 314 334 405 497 546 556 573 580 709 721 751 773 782 794 800 805 814 818 831 865 884 890 920 936 953 985 991 995 1012 1023 1045 1049 1091 1103 1135 1208 1240 1242 1262 1268 1300 1339 1351 1405 1410 1594 2537 3036 3061 3064 3081 3127 3132 3142 3144 3152", "to_the_nearest_spectators_Å": ["H22–H(l) 2.05", "H3–H(l) 2.15", "H19–H(l) 2.23"], "structure_Å": "Mo1 0.00 0.00 2.22; C2 1.86 -1.02 3.35; H3 2.62 -1.64 2.88; C4 1.92 0.40 3.51; H5 2.71 1.05 3.16; C6 0.76 0.81 4.23; H7 0.53 1.82 4.56; C8 -0.02 -0.37 4.51; H9 -0.95 -0.41 5.08; C10 0.66 -1.49 3.94; H11 0.32 -2.52 3.96; C12 -1.98 1.22 2.21; H13 -1.53 0.80 3.17; C14 -3.36 0.70 2.01; H15 -3.62 -0.26 2.47; C16 -4.31 1.83 2.05; H17 -5.23 1.74 2.63; C18 -3.51 3.07 2.10; H19 -3.86 3.96 2.62; C20 -2.09 2.70 2.13; H21 -1.34 3.34 2.59; H22 -1.11 -1.35 1.97; H23 0.84 2.24 1.37; Mo(s) 1.90 -1.67 -0.01; Mo(s) 1.06 0.96 -0.01; Mo(s) -0.82 -1.71 0.07; Mo(s) -1.71 0.83 0.10; Mo(s) -4.40 0.87 -0.07; Mo(s) -5.26 3.38 0.07; Mo(s) -2.58 3.43 -0.04; Mo(s) 0.16 3.44 -0.01; H(l) -2.30 -2.73 1.03; H(l) 3.20 -2.60 1.05; H(l) -4.93 5.16 1.08"}}, "doubts": ["Some of these results are doubtful; see the notes after them."], "notes_on_the_results": {"doubts": ["MoH2Cp2* has a ring that lies on the surface, and holds its Mo by only one carbon, so it's well on the way to splitting.", "In rev-vdW-DF2 1 of 7 starts of MoH2Cp2* didn't stay as they were. The lowest of those became MoH2(cyclo[CCHCHCHCH])(Cp)* + H*, 0.32 eV above the given state, which may be short-lived.", "MoH2Cp2* on the clean face has a ring that lies on the slab, and holds its Mo by only one carbon, so it's well on the way to splitting.", "In rev-vdW-DF2 2 of 5 starts of MoH2Cp2* on the clean face didn't stay as they were. The lowest of those became MoH2(cyclo[CCHCHCHCH])(Cp)* + H*, 0.69 eV below the given state, which may be short-lived.", "On PET-MAD 19 of 64 starts of MoH2Cp2* on the clean face broke up, so it may split as it lands. Its state is only the lowest that stayed whole."]}, "run_times": ["a search for a fragment's layers with the learned potential PET-MAD (142 atoms): 2,122 s on 16 vCPUs (AMD EPYC).", "anneals by molecular dynamics, and relaxations with a learned potential, and not DFT (120 atoms): 104 s on one shared H100.", "relaxations with a learned potential, and not DFT (120 atoms): 1 s on one shared H100.", "rev-vdW-DF2 relaxation of a slab in our DFT code, 4 runs (120 atoms): 72 to 83 s each on 16 vCPUs (AMD EPYC).", "rev-vdW-DF2 single point on a slab in our DFT code, with a search for lower electronic states, 3 runs (120 atoms): 46 to 412 s each on 16 vCPUs (AMD EPYC).", "a search for a fragment's poses with the learned potential PET-MAD (123 atoms): 732 s on 16 vCPUs (AMD EPYC).", "a search for a step's saddles with the learned potential PET-MAD, 4 runs (123 to 143 atoms): 1,104 to 3,117 s each on 16 vCPUs (AMD EPYC, Intel Xeon).", "a search for a fragment's poses among spectators with the learned potential PET-MAD (143 atoms): 1,099 s on 16 vCPUs (AMD EPYC).", "rev-vdW-DF2 search for a saddle and its ends in our DFT code, with the learned potential PET-MAD choosing the steps, 3 runs (143 atoms): 1,116 to 3,217 s each on 16 vCPUs (AMD EPYC, Intel Xeon).", "r²SCAN+rVV10 single point on a slab in our DFT code, with a search for lower electronic states, 2 runs (120 to 143 atoms): 276 to 525 s each on 16 vCPUs (AMD EPYC, Intel Xeon).", "optB88-vdW single point on a slab in our DFT code, with a search for lower electronic states, 2 runs (120 to 143 atoms): 72 to 144 s each on 16 vCPUs (AMD EPYC).", "RPBE single point on a slab in our DFT code, with a search for lower electronic states, 2 runs (120 to 143 atoms): 81 to 116 s each on 16 vCPUs (AMD EPYC, Intel Xeon).", "a run of our DFT code that needed more memory (143 atoms): 831 s on 16 vCPUs (Intel Xeon).", "rev-vdW-DF2 single point on a slab in our DFT code, with a search for lower electronic states (143 atoms): 288 s on 32 vCPUs (AMD EPYC).", "rev-vdW-DF2 force constants of an adsorbate by finite differences in our DFT code, 4 runs (143 atoms): 1,521 to 1,814 s each on 16 vCPUs (Intel Xeon)."]}